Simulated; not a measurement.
{"formula": "Si3N4", "space_group": "P31c", "property": "a dopant's or impurity's charge states, levels and formation energy", "of": {"defect": "Ga on Si's site", "site": ["Si", "6c", 0.0863, 0.8328, 0.2922]}, "series": ["Guests on Si's site in Si3N4 (P31c)", "Ga on Si's site in different crystals"], "results": {"r²SCAN": {"method": {"name": "r²SCAN supercell at one k-point, searched from several starting structures in PBEsol, corrected for its size, and set against HSE06's band edges, with the energies of the states that are stable or nearly so from a larger supercell of 168 atoms", "program": "VASP 6.6.1 for the supercells and the alignment of the band edges, and our DFT code for the host's permittivities, gap in HSE06 and competing phases, with our own scripts for the search, the relaxations and the size correction", "known_error": "As it's run here, 23 levels of single acceptors were 0.20 eV from measured ones on average, or 48% of their mean depth, and mostly too deep. It gave no value for 1 more, which may be the harder ones. The tests of the method as it's run here weren't blind: the calculation, and our rules for which values count, were refined after results on those cases had been seen, though nothing was fitted to them. With earlier builds and no larger supercell, a blind test missed our pass mark on 15 acceptors, whose depths were 0.20 eV from measured ones on average (75% of the mean depth), and mostly too large. Localised holes have come out as much as 0.8 eV too deep, which for Zn in Ga₂O₃ was 108% of the measured depth. Formation energies were checked only for 8 interstitial 3d metals in Si, and were 0.43 eV (16%) from measured ones on average, and mostly too low.", "formation_energies": "They are VASP's, all lowered by 0.07 eV, which is our DFT code's difference from it on single points at a charge of −1, each with its own elements. That is because VASP's PAW files here are lighter."}, "values": {"host_band_gap_in_HSE06_eV": 6.13, "stable_charges": [0, -1], "further_charges_may_be_stable": true, "transition_levels": [{"charges": "0/-1", "rests_on": "the carrier's orbital in the distorted cell without it, which avoids self-interaction", "above_valence_band_eV": 1.14, "below_conduction_band_eV": 4.99, "kind": "hole localised at the defect"}], "formation_energy_with_fermi_level_at_valence_band_top_eV": {"+1": 2.81, "0": 2.33, "-1": 3.47}, "formation_energy_with_fermi_level_in_mid_gap_eV": 0.41, "growth_for_these_energies": {"favours_the_defect": "most", "chemical_potentials_from_elements_at_0_K_eV": {"Ga": -0.27, "Si": -1.6}, "in_equilibrium_with": ["N₂ gas at 1000 K and 1 bar", "solid GaN from the Materials Project"]}, "unpaired_electrons": {"0": 1, "-1": 0}, "capture_of_a_carrier": {"charge_before": 0, "captures": "electron", "zero_phonon_line_eV": 4.99, "relaxation_energy_eV": 0.74, "mean_phonon_energy_meV": 89, "huang_rhys_factor": 8.3, "classical_barrier_to_nonradiative_capture_eV": 6.09, "emission_peak_if_radiative_eV": 4.25, "emission_width_at_300_K_eV": 0.62}}, "bader_charges": {"method": "Bader's partition of r²SCAN's density in our DFT code, on VASP's structures and spins, in units of e. They are usually much smaller than formal charges.", "by_the_cell's_charge": {"−1": {"guest": 1.77, "atom_that_it_replaces": 3.22, "nearest_neighbours": [{"element": "N", "count": 4, "mean_charge": -2.24, "in_the_perfect_crystal": -2.41}]}, "−3": {"guest": 1.77, "atom_that_it_replaces": 3.22, "nearest_neighbours": [{"element": "N", "count": 4, "mean_charge": -2.25, "in_the_perfect_crystal": -2.41}]}}}, "second_code": {"method": "Our DFT code repeated the stable states in r²SCAN as single points on VASP's structures and spins, with its own PAW files and its own energies of the elements. It then searched each for a lower electronic state, with the spin free and the atoms held. The structures, the band edges, any change in a larger supercell and any hydrogen-like estimate are taken from the first calculation, so those aren't checked. For a localised carrier only the closed shell at its structure was repeated, since its energy is taken from that.", "levels_above_valence_band": {"(0/−1)": {"VASP_eV": 1.14, "dft_eV": 1.13, "difference_as_percent_of_the_gap": -0.2}}, "formation_energy_from_the_elements_in_mid_gap": {"VASP_eV": 1.8, "dft_eV": 1.73, "difference_as_percent": -3.8}, "search_by_charge": {"−1": "It found no state more than 0.05 eV lower.", "−3": "It found no state more than 0.05 eV lower."}}}, "HSE06": {"method": {"name": "HSE06 supercell at one k-point, with the atoms relaxed from where r²SCAN left them after a search in PBEsol, and corrected for its size, with r²SCAN's changes of energy in a larger supercell of 168 atoms", "program": "Our DFT code, after the semilocal runs in VASP 6.6.1, with our own scripts for the search, the relaxations and the size correction", "known_error": "As it's run here, 22 levels of single acceptors were 0.12 eV from measured ones on average, or 29% of their mean depth. It gave no value for 2 more, which may be the harder ones. The tests of the method as it's run here weren't blind: the calculation, and our rules for which values count, were refined after results on those cases had been seen, though nothing was fitted to them. It usually binds a localised hole less deeply than the study in r²SCAN does."}, "values": {"host_band_gap_eV": 6.13, "stable_charges": null, "transition_levels": [{"charges": "0/-1", "above_valence_band_eV": 0.77, "below_conduction_band_eV": 5.36}, {"charges": "-1/-3", "above_valence_band_eV": null, "below_conduction_band_eV": null}], "capture_of_a_carrier": {"charge_before": 0, "captures": "electron", "zero_phonon_line_eV": 5.36, "relaxation_energy_eV": 0.83, "mean_phonon_energy_meV": 87, "huang_rhys_factor": 9.5, "classical_barrier_to_nonradiative_capture_eV": 6.21, "emission_peak_if_radiative_eV": 4.54, "emission_width_at_300_K_eV": 0.65}}}, "DD-RSH-CAM": {"method": {"name": "DD-RSH-CAM supercell at one k-point, with the atoms relaxed from where r²SCAN left them after a search in PBEsol, and corrected for its size, with r²SCAN's changes of energy in a larger supercell of 168 atoms", "program": "Our DFT code, after the semilocal runs in VASP 6.6.1, with our own scripts for the search, the relaxations and the size correction", "known_error": "As it's run here, 20 levels of single acceptors were 0.53 eV from measured ones on average, or 122% of their mean depth, and mostly too deep. We count that as a miss. It gave no value for 4 more, which may be the harder ones. The tests of the method as it's run here weren't blind: the calculation, and our rules for which values count, were refined after results on those cases had been seen, though nothing was fitted to them. Localised holes have come out over 1 eV too deep, which for Li in MgO is over 150% of the measured depth."}, "values": {"host_band_gap_eV": 7.26, "stable_charges": null, "transition_levels": [{"charges": "+1/0", "above_valence_band_eV": 0.54, "below_conduction_band_eV": 6.72}, {"charges": "0/-1", "above_valence_band_eV": 1.45, "below_conduction_band_eV": 5.81}, {"charges": "-1/-3", "above_valence_band_eV": null, "below_conduction_band_eV": null}], "capture_of_a_carrier": {"charge_before": 0, "captures": "electron", "zero_phonon_line_eV": 5.81, "relaxation_energy_eV": 0.97, "mean_phonon_energy_meV": 86, "huang_rhys_factor": 11.2, "classical_barrier_to_nonradiative_capture_eV": 6.09, "emission_peak_if_radiative_eV": 4.85, "emission_width_at_300_K_eV": 0.7}}}}, "agreement": "This defect has no settled list of stable charges in HSE06 or DD-RSH-CAM, so the functionals aren't compared on those, or on whether it has donor or acceptor levels. The one level that can be compared is (0/−1): r²SCAN, HSE06 and DD-RSH-CAM put it 19%, 13% and 20% of the way up their gaps, and differ by 7% of the gap. Levels that aren't settled in HSE06 and DD-RSH-CAM are left out of this comparison, and may differ more. These results aren't independent: the hybrids start from r²SCAN's structures and spins, or from each other's, and try no other charge, and r²SCAN takes HSE06's band edges.", "formation_energy_from_the_elements_in_mid_gap": {"about": "The guest comes from its element at 0 K, and any atom that it replaces returns to its own, so no compound limits their chemical potentials. The Fermi level is in the middle of HSE06's gap, and each method has its own lowest charge there. The elements have r²SCAN's structures and magnetic orders in each method, but for weak moments and moves worth under 0.05 eV, and any change that r²SCAN found in a larger supercell is added in each. Unless it's noted otherwise, the r²SCAN and rev-vdW-DF2 values are VASP's, shifted by our DFT code's difference from it on single points in r²SCAN. The HSE06 value comes from the same code and supercells as its levels, with no dispersion forces. The rev-vdW-DF2 value comes from single points in VASP on r²SCAN's structures and spins, at each charge within 0.5 eV of the lowest in r²SCAN. HSE06's and rev-vdW-DF2's formation energies haven't been checked against measurements.", "r²SCAN": {"program": "VASP, shifted towards our DFT code", "charge": -1, "energy_eV": 1.73}, "HSE06": {"program": "our DFT code", "charge": -1, "energy_eV": 1.68, "by_charge_with_fermi_level_at_valence_band_top_eV": {"0": 3.98, "−1": 4.75}}, "rev-vdW-DF2": {"program": "VASP, shifted towards our DFT code", "charge": -1, "energy_eV": 1.76}, "agreement": {"on_the_sign": "they agree", "spread_eV": 0.08, "spread_as_percent_of_the_mean_size": 5}}, "explaining_quantities": {"about": "These are for the first supercell, and the charges that came out stable, except those whose energy is only an estimate. Each functional relaxes from the last one's structure, and stops once it's predicted to gain under 8 meV more (16 in r²SCAN, after its first step), so distances may be a few hundredths of an Å off its own minimum, or still the last one's. One k-point can split bonds that should be equal, by as much as 6% for a soft centre in a narrow gap, and so a splitting of that size doesn't show a real distortion. A guest's move off its site may be false too. Orbitals are Kohn–Sham ones at the supercell's one k-point, which misses the band edges, and count from that functional's own valence-band top with no correction for the cell's charge, so they aren't transition levels. The nearest atoms needn't all be bonded.", "host_band_edges_on_r²SCAN's_structure_with_the_mean_potentials_aligned": {"r²SCAN": {"valence_band_top_eV": 0.0, "conduction_band_bottom_eV": 5.33}, "HSE06": {"valence_band_top_eV": -0.71, "conduction_band_bottom_eV": 5.42}}, "host_static_permittivity_in_r²SCAN_principal_values": [7.6, 7.8, 7.8], "r²SCAN": {"moments_and_shares": "within VASP's atomic spheres", "nearest_atoms_of_the_replaced_atom_Å": {"N": [1.72, 1.73, 1.74, 1.74]}, "by_charge": {"0": {"nearest_atoms_Å": {"N": [1.84, 1.86, 1.87, 1.92]}, "guest_off_its_site_Å": 0.06, "largest_move_of_a_host_atom_Å": 0.16, "percent_of_the_trapped_carrier_on_the_guest": 1}, "-1": {"nearest_atoms_Å": {"N": [1.85, 1.86, 1.87, 1.88]}, "guest_off_its_site_Å": 0.03, "largest_move_of_a_host_atom_Å": 0.15, "the_cell's_moment_μB": 0, "highest_filled_orbital": {"eV": 0.13, "percent_on_the_guest": 1}, "lowest_empty_orbital": {"eV": 5.62, "percent_on_the_guest": 1}}, "-3": {"is_settled": false, "nearest_atoms_Å": {"N": [1.85, 1.85, 1.87, 1.9]}, "guest_off_its_site_Å": 0.05, "largest_move_of_a_host_atom_Å": 0.73, "the_cell's_moment_μB": 0, "highest_filled_orbital": {"eV": 2.39, "percent_on_the_guest": 0}, "lowest_empty_orbital": {"eV": 5.57, "percent_on_the_guest": 1}}}}, "HSE06": {"moments_and_shares": "Hirshfeld's and Voronoi's, in our DFT code", "nearest_atoms_of_the_replaced_atom_Å": {"N": [1.72, 1.73, 1.74, 1.74]}, "by_charge": {"0": {"is_settled": false, "nearest_atoms_Å": {"N": [1.84, 1.86, 1.87, 1.93]}, "guest_off_its_site_Å": 0.07, "largest_move_of_a_host_atom_Å": 0.16, "the_cell's_moment_μB": 1, "moment_on_the_guest_μB": 0.01, "highest_filled_orbital": {"eV": -0.24, "percent_on_the_guest": 1}, "lowest_empty_orbital": {"eV": 1.28, "percent_on_the_guest": 1}}, "-1": {"is_settled": false, "nearest_atoms_Å": {"N": [1.86, 1.87, 1.88, 1.89]}, "guest_off_its_site_Å": 0.03, "largest_move_of_a_host_atom_Å": 0.16, "the_cell's_moment_μB": 0, "highest_filled_orbital": {"eV": 0.13, "percent_on_the_guest": 1}, "lowest_empty_orbital": {"eV": 6.43, "percent_on_the_guest": 0}}, "-3": {"is_settled": false, "nearest_atoms_Å": {"N": [1.86, 1.86, 1.88, 1.9]}, "guest_off_its_site_Å": 0.05, "largest_move_of_a_host_atom_Å": 0.77, "the_cell's_moment_μB": 0, "highest_filled_orbital": {"eV": 2.4, "percent_on_the_guest": 0}, "lowest_empty_orbital": {"eV": 6.36, "percent_on_the_guest": 0}}}}, "DD-RSH-CAM": {"moments_and_shares": "Hirshfeld's and Voronoi's, in our DFT code", "nearest_atoms_of_the_replaced_atom_Å": {"N": [1.72, 1.73, 1.74, 1.74]}, "by_charge": {"+1": {"is_settled": false, "nearest_atoms_Å": {"N": [1.82, 1.84, 1.9, 1.96]}, "guest_off_its_site_Å": 0.07, "largest_move_of_a_host_atom_Å": 0.16, "the_cell's_moment_μB": 2, "moment_on_the_guest_μB": 0.03, "highest_filled_orbital": {"eV": -0.36, "percent_on_the_guest": 0}, "lowest_empty_orbital": {"eV": 2.2, "percent_on_the_guest": 2}}, "0": {"is_settled": false, "nearest_atoms_Å": {"N": [1.84, 1.86, 1.87, 1.95]}, "guest_off_its_site_Å": 0.09, "largest_move_of_a_host_atom_Å": 0.17, "the_cell's_moment_μB": 1, "moment_on_the_guest_μB": 0.01, "highest_filled_orbital": {"eV": -0.24, "percent_on_the_guest": 1}, "lowest_empty_orbital": {"eV": 2.74, "percent_on_the_guest": 1}}, "-1": {"is_settled": false, "nearest_atoms_Å": {"N": [1.86, 1.88, 1.89, 1.89]}, "guest_off_its_site_Å": 0.03, "largest_move_of_a_host_atom_Å": 0.16, "the_cell's_moment_μB": 0, "highest_filled_orbital": {"eV": 0.12, "percent_on_the_guest": 1}, "lowest_empty_orbital": {"eV": 7.55, "percent_on_the_guest": 0}}, "-3": {"is_settled": false, "nearest_atoms_Å": {"N": [1.86, 1.86, 1.88, 1.91]}, "guest_off_its_site_Å": 0.05, "largest_move_of_a_host_atom_Å": 0.78, "the_cell's_moment_μB": 0, "highest_filled_orbital": {"eV": 2.58, "percent_on_the_guest": 0}, "lowest_empty_orbital": {"eV": 7.48, "percent_on_the_guest": 0}}}}}, "structure": {"host": {"relaxed_in": "r²SCAN", "relaxed_by": "our DFT code", "cell": {"a": 7.753, "c": 5.62}, "sites": [["Si", "6c", 0.082, 0.5124, 0], ["Si", "6c", 0.0863, 0.8328, 0.2922], ["N", "2a", 0, 0, 0.2929], ["N", "2b", "1/3", "2/3", 0.9444], ["N", "6c", 0.0034, 0.6852, 0.0387], ["N", "6c", 0.0456, 0.3902, 0.2727]], "starting_structure": "a calculated one from the Materials Project"}, "defect_in_r²SCAN": {"supercell_vectors_Å": [[3.876, -6.714, 5.62], [-7.753, 0.0, 5.62], [-3.876, -6.714, -5.62]], "the_16_nearest_atoms_from_the_guest_by_charge_Å": {"0": [["N", -0.12, -1.08, 1.49], ["N", 1.6, 0.93, -0.16], ["N", -0.16, -1.1, -1.51], ["N", -1.48, 1.23, -0.02], ["Si", 2.33, 0.6, -1.67], ["Si", 1.16, -2.15, -1.67], ["Si", 0.21, -2.71, 1.17], ["Si", -1.06, -0.6, 2.8], ["Si", -1.05, -0.61, -2.83], ["Si", 2.33, 1.71, 1.13], ["Si", -1.08, 2.93, -0.02], ["Si", -3.08, 0.54, -0.02], ["N", -1.36, 1.13, 2.68], ["N", -1.37, 1.12, -2.72], ["N", 1.35, -2.97, -0.12], ["N", -3.07, -1.18, -0.14]], "-1": [["N", -0.06, -1.09, 1.49], ["N", -1.43, 1.2, -0.01], ["N", 1.65, 0.87, -0.15], ["N", -0.11, -1.12, -1.51], ["Si", 2.37, 0.57, -1.65], ["Si", 0.27, -2.72, 1.18], ["Si", 1.21, -2.17, -1.66], ["Si", -1.03, 2.83, -0.01], ["Si", -2.97, 0.54, -0.02], ["Si", -0.99, -0.62, 2.81], ["Si", -0.99, -0.62, -2.84], ["Si", 2.38, 1.67, 1.14], ["N", -3.0, -1.2, -0.13], ["N", -1.29, 1.1, 2.79], ["N", -1.3, 1.09, -2.82], ["N", 1.41, -2.99, -0.12]], "-3, not settled": [["N", -0.08, -1.14, 1.46], ["N", -1.43, 1.18, -0.05], ["N", 1.66, 0.85, -0.16], ["N", -0.11, -1.13, -1.52], ["Si", 2.37, 0.57, -1.67], ["Si", -0.99, 2.82, 0.03], ["Si", 1.2, -2.18, -1.68], ["Si", -2.96, 0.52, -0.04], ["Si", 0.27, -2.76, 1.16], ["Si", -1.03, -0.71, 2.79], ["Si", -0.99, -0.64, -2.86], ["Si", 2.37, 1.71, 1.12], ["N", -1.35, 0.99, 2.73], ["N", -3.0, -1.23, -0.16], ["N", -1.27, 1.07, -2.84], ["N", 1.41, -3.01, -0.14]]}}}, "notes": {"on all the methods": ["Charges from +1 to −3 were calculated, in a supercell of 84 atoms whose images lie 9.6 Å apart. There, at one mean-value k-point, away from Γ, VASP relaxed 99 defect structures with PBEsol, and then, with r²SCAN, the best at each charge that the defect held. A relaxation stops, often at its first step in the second functional, once it is predicted to gain under 4 meV more in the first or 8 meV in the second (16 after its first step), and that gain is counted. One that runs out of steps may have up to 50 meV left. The size correction (after Kumagai and Oba) uses a static permittivity of 7.6 to 7.8 by axis. Of the structures in PBEsol, 36 began from random distortions on the reported site, at charges of +1, 0, −1, −2 and −3, and nine of these came to no usable end. Where PBEsol left other forms near the best there, the lowest few were relaxed in r²SCAN too. That stage, with its finds carried to nearby charges, lowered the first supercell's own state by 0.60 eV at −3. Each of two sites of Si had its own search through the charges. The numbers here are for the site Si2, on which the defect costs least in r²SCAN, to within 0.05 eV, at a charge of 0.", "The levels on the other site are only for information, and are from r²SCAN's energies in the first supercell, counted from HSE06's valence-band top. On Si1 it costs 0.02 eV more in mid-gap, and has (0/−1) at 1.01 eV.", "Only the nearest neighbours are listed, so longer bonds may be left out.", "An element's sites are numbered in the order in which the structure lists them.", "Every value leaves out spin–orbit coupling, which in r²SCAN hardly changes the host's gap.", "The host was relaxed with its symmetry kept. On a coarser k-mesh that both codes took, VASP's gap with the supercell's PAW files differs from our DFT code's in HSE06 by +0.006 eV (+0.1%), and in DD-RSH-CAM by +0.043 eV (+0.6%). The conduction-band bottom is set by our DFT code's gap, so depths below it from VASP's cells would change by as much against VASP's own.", "DD-RSH-CAM's share of exact exchange comes from the electronic permittivity in r²SCAN, and wasn't made self-consistent. Fitted to the screening in the random-phase approximation on r²SCAN's bands, its inverse range is 1.46 Å⁻¹.", "The search can still miss a lower structure. In 91 settled defects of a random sample, twelve further random starting structures at each charge that they held lowered the least energy at some Fermi level by over 0.1 eV in 11, in r²SCAN's first supercell. The median of those falls was 0.4 eV (17% of the gap), and the largest 1.9 eV. Counting unstable charges too, 27 of 424 states fell by over 0.1 eV. This record's values include no such further random structures.", "To scale any error here, 0.1 eV is 1.6% of this crystal's gap in HSE06. The tests and other runs of ours that the methods' notes cite mostly used earlier builds of the programs."], "on r²SCAN": ["Aligned by the mean electrostatic potential, HSE06's valence-band top lies 0.71 eV below r²SCAN's, and its conduction-band bottom 0.09 eV above r²SCAN's, whose gap is 5.33 eV with the supercell's settings. Unless it is said below, a deep level stays put while those edges move, so its depth changes by that edge's shift.", "With r²SCAN, VASP also relaxed the states that are stable or nearly so in a larger supercell, of 168 atoms whose images lie 13.4 Å apart, and corrected them likewise. That changed their energies by −0.02 eV at 0, 0.00 eV at 0 with the hole trapped, 0.00 eV at −1, +0.04 eV at −2 and +0.06 eV at −3. The results include those changes, while the structures and the relaxation that follows a capture are the first cell's. Any other charge takes the change of the nearest one that was repeated without a trapped carrier. Counting from the valence-band top, the first cell alone gave (0/−1) at 1.14 eV; (−1/−3) at 6.02 eV. Not all of that is settled.", "At the level (0/−1) the hole is localised on a single N (one with 1 Ga and 2 Si neighbours). Its energy is taken from the orbital that it empties, in the distorted cell with that orbital filled, since r²SCAN would spread it out, and moves with the valence-band top from r²SCAN to HSE06. It isn't known whether the defect can turn positive, since no starting structure put a second hole into the first one's distortion.", "At a charge of −1, it has 4 N at 1.85 to 1.88 Å, where Si had 4 N at 1.73 Å. At a charge of −3, it has 4 N at 1.85 to 1.90 Å, where Si had 4 N at 1.73 Å, and one Si atom has moved 0.7 Å off its site. At a charge of 0 the defect has the localised hole. 56% of its orbital is on one N, with 28% in all on two more N nearby. The first N's 2 bonds to Si, of 1.68 Å, lengthen by 0.07 Å, and its bond to Ga, of 1.86 Å, lengthens by 0.06 Å. Farther out, two N at 2.81 Å move most, by 0.11 Å inwards.", "At a charge of 0 the defect can capture an electron from the conduction-band bottom, which frees 4.99 eV. The atoms then move, by 1.1 amu^½ Å in mass-weighted distance, and give 0.74 eV to phonons, so the emission peaks at 4.25 eV. Of that relaxation, 0.23 eV is the correction for the cell's size, mostly for the ions' polarisation beyond it. The motion and its forces are only those within the cell. By the forces that set off that motion, the phonons' mean energy is 89 meV, and so the Huang–Rhys factor is 8.3. That makes the band 0.60 eV wide at half its height in the cold, and 0.62 eV at 300 K. The two states' parabolas cross 6.1 eV up, which is the classical barrier to capture without light. Any error in HSE06's gap passes into these energies. Stiff modes rule the phonons' mean energy, so the Huang–Rhys factor is a lower bound. The electron is taken from its band's edge, though by this method it first traps itself in this crystal, by 0.35 eV, which would lower the zero-phonon line by as much. In our tests of an earlier version of this method in GaN, emission peaks were 0.15 to 0.9 eV too low, or 4 to 26% of its gap.", "At a charge of −3, but for the move of the conduction-band bottom to HSE06's, electrons are bound hardly more deeply than in the perfect crystal, if at all, and may lie on the host. So that charge isn't counted. By this method a hole also traps itself in the perfect crystal, by perhaps 0.29 eV, so no more than the rest of its depth binds it to the defect. Whether a charge more negative than −1 is stable isn't known, since that turns on an energy that this method can't give.", "These numbers aren't settled, and are only for information. With the Fermi level at the valence-band top, the formation energy came out at 10.14 eV at a charge of −2 and 15.58 eV at −3. Counted from the valence-band top, the runs put the level (−1/−3) at 6.05 eV.", "N₂ is taken as no richer than at 1000 K and 1 bar, and all else is at 0 K. With the Fermi level less than 2.66 eV below the conduction-band bottom its energy is below zero, so it would form until it had pushed the Fermi level back.", "At a charge of +1, where it isn't stable, the last carriers may be the band's own, which only so small a cell holds near the defect. HSE06 often makes so wide a gap too narrow, by a few tenths of an eV or, in the widest, by over 2 eV, so levels may lie further from one edge or both than is given, and one just inside the true gap may be missed. The edges' error also passes into the formation energies of charged states, and of those with a shallow or localised carrier.", "The chemical potentials rest on energies at 0 K in r²SCAN, by our DFT code, of the elements, the host and any competing phases, each relaxed within its symmetry and searched for lower magnetic states in small cells. Those phases were picked from lists of known and predicted crystals by earlier calculations and learned potentials' estimates, so one may have been missed. Unmeasured cells that seem to be only the host with a little of the guest weren't counted."], "on HSE06": ["Our DFT code then relaxed the perfect cell and six of the defect's structures in HSE06, on the same lattice. The perfect cell's atoms moved by up to 0.01 Å, which gained 0.01 eV, and the defect's structures were given the same moves beforehand. The valence-band top and the gap of 6.13 eV are HSE06's by our DFT code for the crystal's own cell, whose atoms were relaxed likewise, but on a k-mesh and with its symmetry kept. That hardly changed the gap.", "The study in r²SCAN has these doubts. At a charge of −3, but for the move of the conduction-band bottom to HSE06's, electrons are bound hardly more deeply than in the perfect crystal, if at all, and may lie on the host. So that charge isn't counted. By this method a hole also traps itself in the perfect crystal, by perhaps 0.29 eV, so no more than the rest of its depth binds it to the defect. Whether a charge more negative than −1 is stable isn't known, since that turns on an energy that this method can't give. The hybrid started only from its structures, so a level beside a charge of −3 isn't settled here either.", "At each structure's end our DFT code searched for a lower electronic state, with the net spin free. The atoms were held in that search, so it can miss a state that is lower only once they have moved. For the states that count it found none more than 0.03 eV lower.", "With r²SCAN, VASP also relaxed the states that are stable or nearly so in a larger supercell, of 168 atoms whose images lie 13.4 Å apart, and corrected them likewise. That changed their energies by 0.00 eV at 0, 0.00 eV at −1, +0.04 eV at −2 and +0.06 eV at −3. HSE06 wasn't run in that cell, and its energies at those charges are given the same changes. Any other charge takes the change of the nearest one that was repeated without a trapped carrier. Where its own hole is spread and not trapped, that state takes the change of the one without it.", "As the Fermi level rises through the gap, the defect's charge seems to go from 0 to −1, then −3. (0/−1) lies 0.77 eV above the valence-band top and 5.36 eV below the conduction-band bottom. (−1/−3) isn't settled, and came out 5.93 eV above the valence-band top and 0.20 eV below the conduction-band bottom. It takes more than one electron at once (negative U), and there the charge −2 lies 0.73 eV higher. No positive state was found to be stable in the gap (but no starting structure put a second hole into the first one's distortion).", "Counting from the valence-band top, the study from r²SCAN's energies, in the same gap, has (0/−1) at 1.14 eV; (−1/−3) at 6.05 eV. That study's energy at a charge of 0 isn't plain r²SCAN's, whose self-interaction tends to spread a carrier. The trapped hole's energy is taken from its orbital, as calculated in the same structure without that carrier. Not all of that study's levels are settled.", "At a charge of −1, it has 4 N at 1.86 to 1.89 Å, where Si had 4 N at 1.73 Å. At a charge of 0, with one unpaired electron and 54% of the atoms' spin on one N, it has 4 N at 1.84 to 1.93 Å, where Si had 4 N at 1.73 Å. At a charge of −3, it has 4 N at 1.86 to 1.90 Å, where Si had 4 N at 1.73 Å, and one Si atom has moved 0.8 Å off its site.", "The defect's own relaxation in HSE06 gained 0.13 eV at +1, 0.05 eV at 0, 0.00 eV at −1, 0.01 eV at −2 and 0.02 eV at −3. With self-interaction taken out, the study in r²SCAN traps a hole 1.14 eV from the valence-band top, at a charge of 0. Methods can differ by half an eV or more on such a carrier, even on one structure.", "At a charge of 0 the defect can capture an electron from the conduction-band bottom, which frees 5.36 eV. The atoms then move, by 1.3 amu^½ Å in mass-weighted distance, and give 0.83 eV to phonons, so the emission peaks at 4.54 eV. Of that relaxation, 0.22 eV is the correction for the cell's size, mostly for the ions' polarisation beyond it. The motion and its forces are only those within the cell. By the forces that set off that motion, the phonons' mean energy is 87 meV, and so the Huang–Rhys factor is 9.5. That makes the band 0.63 eV wide at half its height in the cold, and 0.65 eV at 300 K. The two states' parabolas cross 6.2 eV up, which is the classical barrier to capture without light. Any error in HSE06's gap passes into these energies. Stiff modes rule the phonons' mean energy, so the Huang–Rhys factor is a lower bound. This hybrid's light, as it's calculated here, wasn't checked against measurement.", "That near the conduction-band bottom, and at so high a charge, (−1/−3) may not lie in the gap at all, given the error of the correction for the cell's size.", "HSE06 often makes so wide a gap too narrow, by a few tenths of an eV or, in the widest, by over 2 eV, so levels may lie further from one edge or both than is given, and one just inside the true gap may be missed.", "The search can miss holes that are trapped on separate anions, and the hybrid was given a further start for them only where its notes say so, on one choice of atoms. So a state with several holes may lie lower than any here, by some tenths of an eV or more, which would move or add levels on the valence band's side."], "on DD-RSH-CAM": ["Our DFT code then relaxed the perfect cell and six of the defect's structures in DD-RSH-CAM, on the same lattice. The perfect cell's atoms moved by up to 0.02 Å, which gained 0.04 eV, and the defect's structures were given the same moves beforehand. The valence-band top and the gap of 7.26 eV are DD-RSH-CAM's by our DFT code for the crystal's own cell, whose atoms were relaxed likewise, but on a k-mesh and with its symmetry kept. That widened the gap by 0.02 eV. DD-RSH-CAM's share of exact exchange falls from 100% at short range to 25% at long range, which is the inverse of the crystal's electronic permittivity, and is half way between at 0.3 Å.", "The study in r²SCAN has these doubts. At a charge of −3, but for the move of the conduction-band bottom to HSE06's, electrons are bound hardly more deeply than in the perfect crystal, if at all, and may lie on the host. So that charge isn't counted. By this method a hole also traps itself in the perfect crystal, by perhaps 0.29 eV, so no more than the rest of its depth binds it to the defect. Whether a charge more negative than −1 is stable isn't known, since that turns on an energy that this method can't give. The hybrid started only from its structures, so a level beside a charge of −3 isn't settled here either.", "At each structure's end our DFT code searched for a lower electronic state, with the net spin free. The atoms were held in that search, so it can miss a state that is lower only once they have moved. For the states that count it found none more than 0.03 eV lower.", "With r²SCAN, VASP also relaxed the states that are stable or nearly so in a larger supercell, of 168 atoms whose images lie 13.4 Å apart, and corrected them likewise. That changed their energies by 0.00 eV at 0, 0.00 eV at −1, +0.04 eV at −2 and +0.06 eV at −3. DD-RSH-CAM wasn't run in that cell, and its energies at those charges are given the same changes. Any other charge takes the change of the nearest one that was repeated without a trapped carrier. Where its own hole is spread and not trapped, that state takes the change of the one without it.", "As the Fermi level rises through the gap, the defect's charge seems to go from +1 to 0, then −1, then −3. (+1/0) lies 0.54 eV above the valence-band top and 6.72 eV below the conduction-band bottom. (0/−1) lies 1.45 eV above the valence-band top and 5.81 eV below the conduction-band bottom. (−1/−3) isn't settled, and came out 6.67 eV above the valence-band top and 0.60 eV below the conduction-band bottom. It takes more than one electron at once (negative U), and there the charge −2 lies 0.77 eV higher.", "Counting from the valence-band top, the study from r²SCAN's energies, in HSE06's gap of 6.1 eV, has (0/−1) at 1.14 eV; (−1/−3) at 6.05 eV. That puts (0/−1) 4.99 eV and (−1/−3) 0.08 eV below HSE06's conduction-band bottom. That study's energy at a charge of 0 isn't plain r²SCAN's, whose self-interaction tends to spread a carrier. The trapped hole's energy is taken from its orbital, as calculated in the same structure without that carrier. Not all of that study's levels are settled.", "At a charge of −1, it has 4 N at 1.86 to 1.89 Å, where Si had 4 N at 1.73 Å. At a charge of 0, with one unpaired electron and 63% of the atoms' spin on one N, it has 4 N at 1.84 to 1.95 Å, where Si had 4 N at 1.73 Å. At a charge of +1, with two unpaired electrons and 67% of the atoms' spin on two N, it has 4 N at 1.82 to 1.96 Å, where Si had 4 N at 1.73 Å. At a charge of −3, it has 4 N at 1.86 to 1.91 Å, where Si had 4 N at 1.73 Å, and one Si atom has moved 0.8 Å off its site.", "The defect's own relaxation in DD-RSH-CAM gained 0.39 eV at +1, 0.12 eV at 0, 0.01 eV at −1, 0.02 eV at −2 and 0.05 eV at −3. With self-interaction taken out, the study in r²SCAN traps a hole 1.14 eV from the valence-band top, at a charge of 0. Methods can differ by half an eV or more on such a carrier, even on one structure.", "At a charge of 0 the defect can capture an electron from the conduction-band bottom, which frees 5.81 eV. The atoms then move, by 1.4 amu^½ Å in mass-weighted distance, and give 0.97 eV to phonons, so the emission peaks at 4.85 eV. Of that relaxation, 0.23 eV is the correction for the cell's size, mostly for the ions' polarisation beyond it. The motion and its forces are only those within the cell. By the forces that set off that motion, the phonons' mean energy is 86 meV, and so the Huang–Rhys factor is 11. That makes the band 0.68 eV wide at half its height in the cold, and 0.70 eV at 300 K. The two states' parabolas cross 6.1 eV up, which is the classical barrier to capture without light. Any error in DD-RSH-CAM's gap passes into these energies. Stiff modes rule the phonons' mean energy, so the Huang–Rhys factor is a lower bound. This hybrid's light, as it's calculated here, wasn't checked against measurement.", "No starting structure put a second hole into the first one's distortion, so a state with two may lie lower than any here, which would deepen its level or add one.", "In the study in r²SCAN, the last hole at a charge of +1 is bound hardly more deeply, if at all, than one that traps itself in the perfect crystal, which gains perhaps 0.29 eV with its self-interaction avoided. So it may belong or pass to the host, and that charge may not be stable.", "The search can miss holes that are trapped on separate anions, and the hybrid was given a further start for them only where its notes say so, on one choice of atoms. So a state with several holes may lie lower than any here, by some tenths of an eV or more, which would move or add levels on the valence band's side."]}, "run_times": ["HSE06 single point, with a search for lower states, in our DFT code, 2 runs (84 atoms): 123 to 182 s each on 8 vCPUs (AMD EPYC, Intel Xeon).", "HSE06 relaxation, with a search for lower states, in our DFT code, 7 runs (84 atoms): 106 to 778 s each on 8 vCPUs (AMD EPYC, Intel Xeon).", "HSE06 band edges of the host in our DFT code (28 atoms): 16 s on 16 vCPUs (AMD EPYC).", "HSE06 relaxation of the host's own cell in our DFT code (28 atoms): 45 s on 8 vCPUs (AMD EPYC).", "HSE06 band edges of the host in our DFT code (28 atoms): 135 s on 8 vCPUs (Intel Xeon).", "DD-RSH-CAM single point, with a search for lower states, in our DFT code, 2 runs (84 atoms): 122 to 237 s each on 8 vCPUs (AMD EPYC, Intel Xeon).", "DD-RSH-CAM relaxation, with a search for lower states, in our DFT code, 7 runs (84 atoms): 117 to 2,404 s each on 8 vCPUs (AMD EPYC, Intel Xeon).", "DD-RSH-CAM band edges of the host in our DFT code (28 atoms): 34 s on 16 vCPUs (AMD EPYC).", "DD-RSH-CAM relaxation of the host's own cell in our DFT code (28 atoms): 90 s on 8 vCPUs (AMD EPYC).", "DD-RSH-CAM band edges of the host in our DFT code (28 atoms): 92 s on 8 vCPUs (AMD EPYC).", "HSE06 single point of a reference in our DFT code, 2 runs (2 to 4 atoms): 13 to 38 s each on 8 vCPUs (AMD EPYC).", "r²SCAN single point, with a search for lower states, in our DFT code, 4 runs (84 atoms): 33 to 180 s each on 8 vCPUs (AMD EPYC, Intel Xeon).", "r²SCAN single point of a reference in our DFT code, 2 runs (2 to 4 atoms): 3 to 4 s each on 8 vCPUs (AMD EPYC)."]}